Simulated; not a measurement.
{"formula": "Cu15Si4", "space_group": "I-43d", "property": "Bader charges", "method": {"name": "r²SCAN, with Bader's analysis of the density", "program": "our DFT code", "known_error": "In our tests on over 100 crystals, our DFT code's and VASP's mean charges of an element differed by 0.01 e in the median, and by about 0.3 e at most, in perchlorates, where our DFT code's match a calculation with all the electrons."}, "notes": ["Sites are numbered by element in the order of the structure's list, and are given only where an element's atoms differ by 0.05 e or more.", "A Bader charge is not an oxidation state: in a salt it's usually smaller, and in an alloy it also counts how the atoms share the space.", "Our own script averages the atoms' charges, and gives any maximum of the density on a bond between two like atoms of a non-metal or metalloid to those atoms.", "Electrons between the atoms, as in an electride, count as an atom's unless the density has a maximum there."], "values": {"mean_charges_e": {"Cu": -0.01, "Si": 0.03}, "charges_of_unlike_sites_e": {"Cu1": 0.03, "Cu2": -0.02}, "mean_basin_volumes_Å3": {"Cu": 11.4, "Si": 12.9}}, "structure": {"cell": {"a": 9.613}, "sites": [["Cu", "12a", 0.375, 0, 0.25], ["Cu", "48e", 0.0388, 0.3874, 0.1626], ["Si", "16c", 0.2059, 0.2059, 0.2059]], "relaxed_in": "r²SCAN", "starting_structure": "a measured one from the Crystallography Open Database"}, "ground_state": {"method": "r²SCAN", "program": "our DFT code", "energy_above_hull_meV_per_atom": 2, "magnetic_order": "none"}, "run_times": {"this_property": ["Our DFT code, r²SCAN single point with Bader charges (38 atoms, 6×6×6 k-mesh): 73 s on 16 vCPUs (AMD EPYC)."]}}